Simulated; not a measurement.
{"formula": "Sr2MgZn2", "space_group": "P4/mbm", "property": "electric field gradients and quadrupole couplings", "method": {"name": "r²SCAN", "program": "dft", "known_error": "In our tests on 74 crystals, 83 quadrupole couplings of various elements lay typically 10% from the measured ones, and within 25% four times in five, though small ones can be far off."}, "notes": ["The gradients are for atoms at rest. Vzz is the tensor's principal value of largest size. A coupling is the size of eQVzz/h, for the isotope's tabulated quadrupole moment Q (Stone, IAEA, INDC(NDS)-0833, 2021)."], "caution": "Some of these results are doubtful; see the notes after them.", "values": {"sites": {"Sr": {"Vzz_1e21_V_per_m2": 2.75, "asymmetry": 0.28, "isotope": "87Sr", "quadrupole_coupling_size_MHz": 20.3, "highest_NQR_line_MHz": 3.36}, "Mg": {"Vzz_1e21_V_per_m2": 0.82, "asymmetry": 0.0, "isotope": "25Mg", "quadrupole_coupling_size_MHz": 3.93, "highest_NQR_line_MHz": 1.18}, "Zn": {"Vzz_1e21_V_per_m2": 3.47, "asymmetry": 0.53, "Vzz_axis": "along c", "isotope": "67Zn", "quadrupole_coupling_size_MHz": 10.2, "highest_NQR_line_MHz": 2.93}}}, "structure": {"cell": {"a": 8.195, "c": 4.421}, "sites": [["Sr", "4g", 0.1848, 0.6848, 0], ["Mg", "2b", 0, 0, 0.5], ["Zn", "4h", 0.3899, 0.8899, 0.5]], "relaxed_in": "r²SCAN", "starting_structure": "a calculated one from the Alexandria database"}, "ground_state": {"method": "r²SCAN", "program": "dft", "energy_above_hull_meV_per_atom": 50, "magnetic_order": "none"}, "notes_on_the_results": {"notes": ["At Sr and Mg, a coarser mesh of k-points may change the gradient by up to a quarter, or by 0.04 × 10²¹ V/m² where it is small.", "The remaining notes are on the crystal's structure and ground state.", "Another structure of this formula, one from Alexandria in space group C2/c, lies 41 meV per atom below the crystal."]}, "run_times": {"this_property": ["r²SCAN single point with electric field gradients, 2 runs (10 atoms): 9 s (648 k-points) and 17 s (1,274 k-points) on 16 vCPUs (Intel Xeon)."]}}